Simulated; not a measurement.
{"formula": "Ca3B2N4", "space_group": "Cmce", "property": "refractive index and optical absorption", "method": {"name": "r²SCAN by independent particles, moved to HSE06's gap, without excitons, local fields, phonons or spin–orbit coupling", "program": "dft", "known_error": "In our tests on 54 crystals with direct gaps over 1.2 eV, it missed the refractive index measured below the gap by 3% on average, while Abbe numbers were about a quarter too high, and absorption near the edge was often only half the measured."}, "notes": ["The onsets share the error of HSE06's gap. In our tests on 150 semiconductors to which it gave 1 to 4 eV, HSE06 missed the measured gap by 0.3 eV on average, and was up to about 1 eV too narrow in ionic ones.", "The remaining notes are on the crystal's structure and ground state.", "The gap in r²SCAN is typically 20 to 30% too narrow, by our tests."], "values": {"refractive_index_at_long_wavelengths": 1.97, "electronic_permittivity": 3.89, "refractive_index_at_589_nm": 2.03, "refractive_index_at_589_nm_by_polarisation": {"along a": 2.01, "along b": 2.03, "along c": 2.05}, "birefringence_at_long_wavelengths": 0.036, "birefringence_at_589_nm": 0.04, "abbe_number": 24, "onset_of_direct_absorption_at_1_per_μm_eV": 4.46, "onset_above_band_gap_eV": 0.81, "onset_of_direct_absorption_at_10_per_μm_eV": 4.98, "direct_absorption_at_589_nm_per_μm": 0, "efficiency_of_an_ideal_solar_cell_0.5_μm_thick_by_direct_absorption_percent": 0.0}, "structure": {"cell": {"a": 10.195, "b": 7.307, "c": 20.92}, "sites": [["Ca", "4a", 0, 0, 0], ["Ca", "8f", 0, 0.034, 0.2456], ["Ca", "8f", 0, 0.2371, 0.8792], ["Ca", "16g", 0.2461, 0.0232, 0.3773], ["B", "8c", 0.25, 0.25, 0], ["B", "8e", 0.25, 0.2855, 0.25], ["B", "8f", 0, 0.2285, 0.63], ["N", "8f", 0, 0.0503, 0.6432], ["N", "8f", 0, 0.09, 0.1214], ["N", "16g", 0.1584, 0.2146, 0.7956], ["N", "16g", 0.1787, 0.2086, 0.9485]], "relaxed_in": "r²SCAN", "starting_structure": "a calculated one from the Materials Project"}, "ground_state": {"method": "r²SCAN", "program": "dft", "energy_above_hull_meV_per_atom": 0, "magnetic_order": "none"}, "notes_on_the_results": {"notes": ["Every transition is moved up by 0.72 eV, which makes the least direct gap 4.02 eV, as in HSE06. The band gap in HSE06 is 3.65 eV, and without phonons nothing is absorbed between the two.", "The transition across r²SCAN's least direct gap, at Γ, is forbidden or nearly so: its Kane energy 2|p|²/m is under 0.01 eV. The first transition at that point whose mean Kane energy is 1 eV or more lies 1.41 eV higher.", "Direct absorption that is under 1 per μm, but can still matter in a thick piece, begins at the least direct gap of 4.02 eV.", "The polarisations' onsets lie close together: their spread, from where one reaches 1 per μm to where all do, is 0.02 eV.", "Up to 11 eV, the mean ε₂, smoothed by 0.1 eV, has peaks of 5.3 at 5.5 eV and 6.1 at 8.5 eV."]}, "run_times": {"this_property": ["HSE06 single point with band energies (54 atoms, 16 k-points, bands at 3 k-points): 35 s on 32 vCPUs (AMD EPYC).", "r²SCAN single point with independent-particle optics (54 atoms, 24 k-points, 12-point k-mesh for the optics, 422 bands, k·p interpolation between the k-points): 2.0 min on 16 vCPUs (Intel Xeon).", "r²SCAN single point with independent-particle optics (54 atoms, 24 k-points, 1 k-point for the optics, 175 empty bands): 51 s on 16 vCPUs (AMD EPYC).", "Together these used 65 vCPU-minutes."]}}